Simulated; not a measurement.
{"formula": "BaMgRu2O8", "space_group": "P-3", "property": "band gap", "method": {"name": "HSE06, without phonons or spin–orbit coupling", "program": "dft", "known_error": "In our one test on a magnet of a 4d or 5d metal HSE06's gap was about 2 eV wider than the measured one, and in 44 magnetic insulators of 3d metals it missed by 0.7 eV on average."}, "notes": ["Whether the gap is direct is judged in the zone of the magnetic cell, which is twice as large as the crystal's primitive cell and folds its bands.", "Excitations within a partly filled d shell can absorb light far below this gap.", "An atomic sphere holds only a third to three quarters of a 4d or 5d ion's spin.", "The remaining notes are on the crystal's structure and ground state.", "r²SCAN can choose the wrong magnetic order, or give one to a crystal that really has none."], "caution": "The crystal's structure or ground state is in some doubt; see the notes after the results.", "values": {"band_gap_eV": 2.59, "gap_type": "indirect, but nearly direct", "least_direct_gap_eV": 2.62, "sizes_of_the_largest_moments_within_atomic_spheres_μB": {"Ru": 0.84, "O": 0.25}}, "structure": {"cell": {"a": 5.39, "c": 7.398}, "sites": [["Ba", "1a", 0, 0, 0], ["Mg", "1b", 0, 0, 0.5], ["Ru", "2d", "1/3", "2/3", 0.2697], ["O", "2d", "1/3", "2/3", 0.0304], ["O", "6g", 0.0546, 0.3182, 0.3242]], "relaxed_in": "r²SCAN", "starting_structure": "a calculated one from the Alexandria database"}, "ground_state": {"method": "r²SCAN", "program": "dft", "energy_above_hull_meV_per_atom": 95, "band_gap_eV": 1.29, "magnetic_order": "antiferromagnetic"}, "notes_on_the_results": {"notes": ["The remaining notes are on the crystal's structure and ground state.", "The ground state leaves out spin–orbit coupling, which is strong on Ru, and can change or remove the moments, and with them the order and any gap."]}, "run_times": {"this_property": ["HSE06 single point with band energies (24 atoms, 32 k-points, bands at 3 k-points, spin-polarised): 85 s on 16 vCPUs (AMD EPYC)."]}}